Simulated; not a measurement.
{"formula": "CsZn2HP2O8", "space_group": "Cmce", "property": "infrared spectrum", "method": {"name": "r²SCAN, from the harmonic vibrations at Γ and the Born charges", "program": "dft", "known_error": "In our tests of r²SCAN on 200 measured infrared and Raman lines of 41 crystals, half of the frequencies were within 1.6% and nine in ten within 7%, soft ones worst, but no intensity was compared with a measurement."}, "notes": ["By symmetry, the optical modes are 10Ag + 8B1g + 7B2g + 11B3g, seen in Raman spectra alone; 14B1u + 13B2u + 9B3u, seen in infrared spectra alone; and 9Au, seen in neither.", "Only a few kinds of bond are examined in naming a mode's motion, so it may also stretch others.", "The lines are at their harmonic, transverse frequencies, and a negative one is imaginary. Stability away from Γ wasn't calculated. Intensities are areas, averaged over directions and for a mole of the formula as it's written. A relative one has the largest as 100, and is null where symmetry forbids the line. Brackets give the direction of the field that is absorbed. Only the main shares of the kinetic energy are given.", "The remaining notes are on the crystal's structure and ground state.", "The gap in r²SCAN is typically 20 to 30% too narrow, by our tests."], "caution": "Some of these results are doubtful; see the notes after them.", "values": {"infrared_active_lines": 36, "strongest_line_cm-1": null, "as_calculated_for_the_unstable_structure": {"strongest_line_cm-1": null, "its_intensity_km_per_mol": null, "total_intensity_km_per_mol": 15660, "highest_polar_longitudinal_frequency_cm-1": 1492, "lines": [{"frequency_cm-1": -471, "symmetry": "B1u (∥ c)", "relative_intensity": 8, "raman_active": false, "kinetic_energy": "H 65%, P 21%", "motion": "stretches O–H antisymmetrically"}, {"frequency_cm-1": -425, "symmetry": "B2u (∥ b)", "relative_intensity": 100, "raman_active": false, "kinetic_energy": "H 55%, O 21%, P 20%"}, {"frequency_cm-1": 45, "symmetry": "B1u (∥ c)", "relative_intensity": 0, "raman_active": false, "kinetic_energy": "Cs 92%"}, {"frequency_cm-1": 46, "symmetry": "Au", "relative_intensity": null, "raman_active": false, "kinetic_energy": "Cs 73%, O 19%"}, {"frequency_cm-1": 55, "symmetry": "B2u (∥ b)", "relative_intensity": 0, "raman_active": false, "kinetic_energy": "Cs 87%"}, {"frequency_cm-1": 56, "symmetry": "B1g", "relative_intensity": null, "raman_active": true, "kinetic_energy": "Zn 64%, O 33%"}, {"frequency_cm-1": 58, "symmetry": "B1u (∥ c)", "relative_intensity": 0, "raman_active": false, "kinetic_energy": "Cs 74%"}, {"frequency_cm-1": 60, "symmetry": "B3u (∥ a)", "relative_intensity": 0, "raman_active": false, "kinetic_energy": "Cs 69%, Zn 18%"}, {"frequency_cm-1": 70, "symmetry": "Au", "relative_intensity": null, "raman_active": false, "kinetic_energy": "O 38%, Zn 27%, Cs 23%"}, {"frequency_cm-1": 77, "symmetry": "B2u (∥ b)", "relative_intensity": 2, "raman_active": false, "kinetic_energy": "Cs 81%"}, {"frequency_cm-1": 77, "symmetry": "B3u (∥ a)", "relative_intensity": 0, "raman_active": false, "kinetic_energy": "O 57%, Zn 40%"}, {"frequency_cm-1": 98, "symmetry": "B2g", "relative_intensity": null, "raman_active": true, "kinetic_energy": "O 58%, Zn 25%, P 17%", "motion": "turns HP₂O₈ groups"}, {"frequency_cm-1": 104, "symmetry": "Au", "relative_intensity": null, "raman_active": false, "kinetic_energy": "O 52%, Zn 43%"}, {"frequency_cm-1": 106, "symmetry": "B1g", "relative_intensity": null, "raman_active": true, "kinetic_energy": "O 62%, Zn 26%", "motion": "bends HP₂O₈ groups"}, {"frequency_cm-1": 108, "symmetry": "B3g", "relative_intensity": null, "raman_active": true, "kinetic_energy": "O 58%, Zn 22%, P 20%", "motion": "turns HP₂O₈ groups"}, {"frequency_cm-1": 110, "symmetry": "B2g", "relative_intensity": null, "raman_active": true, "kinetic_energy": "O 53%, Zn 41%", "motion": "bends HP₂O₈ groups"}, {"frequency_cm-1": 116, "symmetry": "B3u (∥ a)", "relative_intensity": 1, "raman_active": false, "kinetic_energy": "O 52%, Zn 44%"}, {"frequency_cm-1": 117, "symmetry": "B1g", "relative_intensity": null, "raman_active": true, "kinetic_energy": "Zn 48%, O 44%"}, {"frequency_cm-1": 117, "symmetry": "B1u (∥ c)", "relative_intensity": 0, "raman_active": false, "kinetic_energy": "O 60%, Zn 22%", "motion": "shifts HP₂O₈ groups"}, {"frequency_cm-1": 134, "symmetry": "Ag", "relative_intensity": null, "raman_active": true, "kinetic_energy": "Zn 79%"}, {"frequency_cm-1": 136, "symmetry": "B1u (∥ c)", "relative_intensity": 0, "raman_active": false, "kinetic_energy": "O 72%, Zn 22%", "motion": "bends HP₂O₈ groups"}, {"frequency_cm-1": 138, "symmetry": "B3g", "relative_intensity": null, "raman_active": true, "kinetic_energy": "O 47%, Zn 40%", "motion": "bends HP₂O₈ groups"}, {"frequency_cm-1": 147, "symmetry": "B2u (∥ b)", "relative_intensity": 0, "raman_active": false, "kinetic_energy": "O 87%", "motion": "bends HP₂O₈ groups"}, {"frequency_cm-1": 177, "symmetry": "Ag", "relative_intensity": null, "raman_active": true, "kinetic_energy": "O 82%, P 16%", "motion": "turns HP₂O₈ groups"}, {"frequency_cm-1": 197, "symmetry": "B3g", "relative_intensity": null, "raman_active": true, "kinetic_energy": "Zn 81%, O 17%"}, {"frequency_cm-1": 206, "symmetry": "B2u (∥ b)", "relative_intensity": 0, "raman_active": false, "kinetic_energy": "O 75%"}, {"frequency_cm-1": 239, "symmetry": "Au", "relative_intensity": null, "raman_active": false, "kinetic_energy": "O 87%", "motion": "bends HP₂O₈ groups"}, {"frequency_cm-1": 242, "symmetry": "B1u (∥ c)", "relative_intensity": 2, "raman_active": false, "kinetic_energy": "Zn 49%, O 46%"}, {"frequency_cm-1": 244, "symmetry": "B3u (∥ a)", "relative_intensity": 1, "raman_active": false, "kinetic_energy": "O 55%, Zn 34%"}, {"frequency_cm-1": 253, "symmetry": "B3u (∥ a)", "relative_intensity": 0, "raman_active": false, "kinetic_energy": "O 74%, Zn 24%", "motion": "bends HP₂O₈ groups"}, {"frequency_cm-1": 254, "symmetry": "B1g", "relative_intensity": null, "raman_active": true, "kinetic_energy": "O 70%, Zn 23%"}, {"frequency_cm-1": 255, "symmetry": "B2g", "relative_intensity": null, "raman_active": true, "kinetic_energy": "O 66%, Zn 31%"}, {"frequency_cm-1": 268, "symmetry": "B2g", "relative_intensity": null, "raman_active": true, "kinetic_energy": "O 91%", "motion": "turns HP₂O₈ groups"}, {"frequency_cm-1": 271, "symmetry": "Ag", "relative_intensity": null, "raman_active": true, "kinetic_energy": "O 65%, P 31%", "motion": "bends HP₂O₈ groups"}, {"frequency_cm-1": 271, "symmetry": "Au", "relative_intensity": null, "raman_active": false, "kinetic_energy": "O 76%, Zn 19%", "motion": "bends HP₂O₈ groups"}, {"frequency_cm-1": 276, "symmetry": "B1g", "relative_intensity": null, "raman_active": true, "kinetic_energy": "O 69%, Zn 27%"}, {"frequency_cm-1": 298, "symmetry": "B1u (∥ c)", "relative_intensity": 1, "raman_active": false, "kinetic_energy": "Zn 59%, O 22%, P 18%"}, {"frequency_cm-1": 298, "symmetry": "B3g", "relative_intensity": null, "raman_active": true, "kinetic_energy": "O 48%, Zn 34%, P 18%"}, {"frequency_cm-1": 304, "symmetry": "B2u (∥ b)", "relative_intensity": 0, "raman_active": false, "kinetic_energy": "Zn 47%, O 27%, P 24%"}, {"frequency_cm-1": 381, "symmetry": "Ag", "relative_intensity": null, "raman_active": true, "kinetic_energy": "O 75%", "motion": "bends HP₂O₈ groups"}, {"frequency_cm-1": 399, "symmetry": "B3g", "relative_intensity": null, "raman_active": true, "kinetic_energy": "O 73%, Zn 16%", "motion": "bends HP₂O₈ groups"}, {"frequency_cm-1": 445, "symmetry": "B1u (∥ c)", "relative_intensity": 0, "raman_active": false, "kinetic_energy": "O 93%", "motion": "bends HP₂O₈ groups"}, {"frequency_cm-1": 449, "symmetry": "B2u (∥ b)", "relative_intensity": 3, "raman_active": false, "kinetic_energy": "O 96%", "motion": "bends HP₂O₈ groups"}, {"frequency_cm-1": 485, "symmetry": "B3g", "relative_intensity": null, "raman_active": true, "kinetic_energy": "O 76%, P 19%", "motion": "bends HP₂O₈ groups"}, {"frequency_cm-1": 485, "symmetry": "Ag", "relative_intensity": null, "raman_active": true, "kinetic_energy": "O 80%, P 20%", "motion": "bends HP₂O₈ groups"}, {"frequency_cm-1": 490, "symmetry": "B3u (∥ a)", "relative_intensity": 1, "raman_active": false, "kinetic_energy": "O 88%", "motion": "bends HP₂O₈ groups"}, {"frequency_cm-1": 493, "symmetry": "B1g", "relative_intensity": null, "raman_active": true, "kinetic_energy": "O 89%", "motion": "bends HP₂O₈ groups"}, {"frequency_cm-1": 499, "symmetry": "Au", "relative_intensity": null, "raman_active": false, "kinetic_energy": "O 86%", "motion": "bends HP₂O₈ groups"}, {"frequency_cm-1": 518, "symmetry": "B2g", "relative_intensity": null, "raman_active": true, "kinetic_energy": "O 89%", "motion": "bends HP₂O₈ groups"}, {"frequency_cm-1": 538, "symmetry": "B2u (∥ b)", "relative_intensity": 1, "raman_active": false, "kinetic_energy": "O 68%, P 30%", "motion": "bends HP₂O₈ groups"}, {"frequency_cm-1": 542, "symmetry": "B1u (∥ c)", "relative_intensity": 0, "raman_active": false, "kinetic_energy": "O 66%, P 28%", "motion": "bends HP₂O₈ groups"}, {"frequency_cm-1": 554, "symmetry": "B3g", "relative_intensity": null, "raman_active": true, "kinetic_energy": "O 76%, P 23%", "motion": "bends HP₂O₈ groups"}, {"frequency_cm-1": 559, "symmetry": "Ag", "relative_intensity": null, "raman_active": true, "kinetic_energy": "O 80%, P 18%", "motion": "bends HP₂O₈ groups"}, {"frequency_cm-1": 587, "symmetry": "B1u (∥ c)", "relative_intensity": 5, "raman_active": false, "kinetic_energy": "O 83%", "motion": "bends HP₂O₈ groups"}, {"frequency_cm-1": 625, "symmetry": "B3u (∥ a)", "relative_intensity": 5, "raman_active": false, "kinetic_energy": "O 74%, P 23%", "motion": "bends HP₂O₈ groups"}, {"frequency_cm-1": 631, "symmetry": "B1g", "relative_intensity": null, "raman_active": true, "kinetic_energy": "O 76%, P 19%", "motion": "bends HP₂O₈ groups"}, {"frequency_cm-1": 631, "symmetry": "B2u (∥ b)", "relative_intensity": 13, "raman_active": false, "kinetic_energy": "O 84%", "motion": "bends HP₂O₈ groups"}, {"frequency_cm-1": 645, "symmetry": "Au", "relative_intensity": null, "raman_active": false, "kinetic_energy": "O 79%, P 21%", "motion": "bends HP₂O₈ groups"}, {"frequency_cm-1": 649, "symmetry": "B2g", "relative_intensity": null, "raman_active": true, "kinetic_energy": "O 83%", "motion": "bends HP₂O₈ groups"}, {"frequency_cm-1": 676, "symmetry": "B3g", "relative_intensity": null, "raman_active": true, "kinetic_energy": "O 87%", "motion": "stretches O–H symmetrically"}, {"frequency_cm-1": 676, "symmetry": "Ag", "relative_intensity": null, "raman_active": true, "kinetic_energy": "O 87%", "motion": "stretches O–H symmetrically"}, {"frequency_cm-1": 920, "symmetry": "B1u (∥ c)", "relative_intensity": 6, "raman_active": false, "kinetic_energy": "O 80%, P 18%", "motion": "stretches P–O"}, {"frequency_cm-1": 922, "symmetry": "Ag", "relative_intensity": null, "raman_active": true, "kinetic_energy": "O 73%, P 27%", "motion": "stretches P–O"}, {"frequency_cm-1": 932, "symmetry": "B3g", "relative_intensity": null, "raman_active": true, "kinetic_energy": "O 79%, P 21%", "motion": "stretches P–O"}, {"frequency_cm-1": 939, "symmetry": "B2u (∥ b)", "relative_intensity": 0, "raman_active": false, "kinetic_energy": "O 91%", "motion": "stretches P–O"}, {"frequency_cm-1": 995, "symmetry": "B1u (∥ c)", "relative_intensity": 8, "raman_active": false, "kinetic_energy": "O 77%, P 22%", "motion": "stretches P–O antisymmetrically"}, {"frequency_cm-1": 1006, "symmetry": "B3g", "relative_intensity": null, "raman_active": true, "kinetic_energy": "O 81%, P 19%", "motion": "stretches P–O"}, {"frequency_cm-1": 1010, "symmetry": "Ag", "relative_intensity": null, "raman_active": true, "kinetic_energy": "O 85%, P 15%", "motion": "stretches P–O"}, {"frequency_cm-1": 1056, "symmetry": "B2u (∥ b)", "relative_intensity": 0, "raman_active": false, "kinetic_energy": "O 65%, P 32%", "motion": "stretches P–O antisymmetrically"}, {"frequency_cm-1": 1070, "symmetry": "B3u (∥ a)", "relative_intensity": 19, "raman_active": false, "kinetic_energy": "O 60%, P 40%", "motion": "stretches P–O antisymmetrically"}, {"frequency_cm-1": 1084, "symmetry": "B1g", "relative_intensity": null, "raman_active": true, "kinetic_energy": "O 58%, P 42%", "motion": "stretches P–O antisymmetrically"}, {"frequency_cm-1": 1104, "symmetry": "B3g", "relative_intensity": null, "raman_active": true, "kinetic_energy": "O 60%, P 40%", "motion": "stretches P–O"}, {"frequency_cm-1": 1110, "symmetry": "Au", "relative_intensity": null, "raman_active": false, "kinetic_energy": "O 60%, P 39%", "motion": "stretches P–O antisymmetrically"}, {"frequency_cm-1": 1130, "symmetry": "B2g", "relative_intensity": null, "raman_active": true, "kinetic_energy": "O 60%, P 40%", "motion": "stretches P–O antisymmetrically"}, {"frequency_cm-1": 1137, "symmetry": "Ag", "relative_intensity": null, "raman_active": true, "kinetic_energy": "O 59%, P 41%", "motion": "stretches P–O"}, {"frequency_cm-1": 1199, "symmetry": "B1u (∥ c)", "relative_intensity": 16, "raman_active": false, "kinetic_energy": "O 38%, P 36%, H 26%", "motion": "stretches P–O"}, {"frequency_cm-1": 1203, "symmetry": "B3u (∥ a)", "relative_intensity": 2, "raman_active": false, "kinetic_energy": "H 97%", "motion": "bends HP₂O₈ groups"}, {"frequency_cm-1": 1205, "symmetry": "Au", "relative_intensity": null, "raman_active": false, "kinetic_energy": "H 97%", "motion": "bends HP₂O₈ groups"}, {"frequency_cm-1": 1248, "symmetry": "B2u (∥ b)", "relative_intensity": 2, "raman_active": false, "kinetic_energy": "O 37%, P 34%, H 30%", "motion": "stretches P–O"}, {"frequency_cm-1": 1477, "symmetry": "B1u (∥ c)", "relative_intensity": 0, "raman_active": false, "kinetic_energy": "H 96%", "motion": "bends HP₂O₈ groups"}, {"frequency_cm-1": 1481, "symmetry": "B2u (∥ b)", "relative_intensity": 3, "raman_active": false, "kinetic_energy": "H 96%", "motion": "bends HP₂O₈ groups"}]}}, "structure": {"cell": {"a": 6.572, "b": 15.94, "c": 7.806}, "sites": [["Cs", "4a", 0, 0, 0], ["Zn", "8e", 0.25, 0.2325, 0.25], ["H", "4b", 0.5, 0, 0], ["P", "8f", 0, 0.1426, 0.5416], ["O", "8f", 0, 0.0522, 0.611], ["O", "8f", 0, 0.203, 0.7016], ["O", "16g", 0.1946, 0.1585, 0.4397]], "relaxed_in": "r²SCAN", "starting_structure": "a calculated one from the Materials Project"}, "ground_state": {"method": "r²SCAN", "program": "dft", "energy_above_hull_meV_per_atom": 0, "magnetic_order": "none"}, "notes_on_the_results": {"notes": ["The mode at 425i cm⁻¹ would give the strongest line if its frequency were real. No line or strength counts as a value, since the structure is unstable.", "The Born charges, as means over directions and each element's atoms, are 1.34 for Cs, 2.09 for Zn, 1.11 for H, 3.39 for P and −1.67 for O. A line's dipole needn't follow from the mean Born charges, since their principal values run from 0.14 to 2.83 for H and from −2.88 to −0.97 for O.", "An imaginary frequency means that in r²SCAN the crystal would distort along that vibration. Moving the atoms along the vibration at 471i cm⁻¹ would lower the space group to Cmc2_1.", "A proton lies in a short hydrogen bond, which harmonic vibrations describe poorly."]}, "run_times": {"this_property": ["r²SCAN DFPT Γ-point phonons, permittivity and Born charges with their ground state (28 atoms, 24 k-points, further k-points of its own for the field's response): 74 s on 16 vCPUs (AMD EPYC)."]}}